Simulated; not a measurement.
{"material": "amorphous Nb₀.₉In₀.₁O₂.₄ on 4H-SiC", "family": "amorphous insulators on GaN and silicon carbide", "design": {"channel": "4H-SiC", "host": "Nb", "guest": "In", "share": 0.1, "nitrogen": 0}, "what": "one cell of amorphous Nb₀.₉In₀.₁O₂.₄", "formula": "In3Nb27O72", "method": "Quenched from the melt with the learned potential PET-MAD, which also gave the vibrations, and relaxed with its cell in r²SCAN (our DFT code). The gap with vibrations is from one snapshot, so its difference from the gap at rest is noisy. A gap is at Γ. It passes over one filled level for every 20 anions, and up to as many empty ones that are spread over fewer than ten atoms. Our DFT code is version 0.2.0, and VASP is version 6.6.1, in our patched build r10. PET-MAD gives forces in two ways, as the gradient of its energy and by a quicker direct prediction, which needn't agree with it. This cell was quenched with the gradient, and the glasses in the method's own check against measurements with the direct forces. The optical permittivity is from r²SCAN in VASP.", "check_against_measurements": {"summary": "Barriers for holes were compared with 18 photoemission values from three groups, mostly of simple oxides on GaN. A change of insulator within one group's values was 0.63 eV off, against 1.03 eV for predicting no change, but among the metal oxides alone it was hardly better than predicting no change. Barriers for electrons failed the same check (1.6 eV off, no better than no change), and oxynitrides, the interface's own dipole and the other properties are unchecked.", "properties": {"barrier for holes": {"bar": "missed, with an error in a change of 0.63 eV, where 0.5 was allowed and predicting no change gives 1.03", "least_change_taken_as_resolved": "0.65 eV"}}, "failed": {"barrier for electrons": "an error in a change of 1.63 eV, against a bar of 0.50 and 1.60 for predicting no change"}}, "known_limit": "Against 12 measured cases on GaN and SiC, ten of this method's conduction edges were within about 0.8 eV, as often high as low. MgO's was about 3 eV too low, and that of an oxide of Al and Ti 1.5 eV too high. So a change in the barrier for electrons between insulators was no better than predicting none.", "caveats": ["By our own rule, a cell is partly crystallised if its cations' strongest Bragg peak is over half a perfect crystal's. Glassy ones have 0.15 to 0.4 of it, and some lie between.", "The hybrid's gaps of these glasses can miss those of real films by about 2 eV either way. Silica's is 9.9 eV against a measured 8.9 (Afanas'ev and Stesmans, 2000), and MgO's barriers on GaN are 2.3 eV for holes and 0.1 for electrons, against a measured 1.2 and 2.8 (Supardan and colleagues, 2019)."], "quench_ps": 13.8, "partly_crystallised": false, "density_g_cm3": 3.994, "optical_permittivity_zz": 4.027, "gap_ev": {"r2scan": 3.436, "hse06": 4.453, "dielectric_dependent_pbe0": 5.2, "dielectric_dependent_pbe0_with_vibrations": 5.052}, "cations": {"In": {"anions_around": 5.667, "median_bond_angstrom": 2.144}, "Nb": {"anions_around": 5.222, "median_bond_angstrom": 1.92}}, "largest_force_left_ev_angstrom": 0.04, "structure_from_learned_potential": {"lattice_angstrom": [[11.95, 0.0, 0.0], [0.0, 11.95, 0.0], [0.0, 0.0, 11.95]], "sites_fractional": [["O", 0.9648, 0.9935, 0.0449], ["Nb", 0.3661, 0.9243, 0.9162], ["Nb", 0.294, 0.8179, 0.1994], ["O", 0.6335, 0.8391, 0.4828], ["Nb", 0.1255, 0.0028, 0.3926], ["O", 0.8959, 0.6417, 0.5393], ["O", 0.1225, 0.1532, 0.7819], ["Nb", 0.2888, 0.406, 0.027], ["O", 0.5671, 0.8578, 0.7133], ["O", 0.1537, 0.4005, 0.7126], ["Nb", 0.2236, 0.5271, 0.2828], ["O", 0.5849, 0.6731, 0.8634], ["O", 0.8489, 0.86, 0.1851], ["O", 0.6686, 0.3376, 0.1203], ["O", 0.1199, 0.734, 0.5178], ["Nb", 0.5591, 0.4131, 0.5582], ["O", 0.0255, 0.944, 0.4991], ["O", 0.9445, 0.65, 0.1612], ["Nb", 0.8482, 0.718, 0.2677], ["O", 0.9465, 0.2915, 0.7583], ["O", 0.2977, 0.8573, 0.0472], ["Nb", 0.9884, 0.7853, 0.5371], ["O", 0.2644, 0.5934, 0.4212], ["O", 0.8252, 0.5785, 0.3429], ["O", 0.5096, 0.6159, 0.6389], ["O", 0.4635, 0.4166, 0.0056], ["O", 0.2458, 0.9761, 0.5189], ["O", 0.4804, 0.0274, 0.5491], ["O", 0.884, 0.4054, 0.1381], ["O", 0.9542, 0.025, 0.7816], ["Nb", 0.0176, 0.1094, 0.1394], ["O", 0.369, 0.2053, 0.7235], ["Nb", 0.7287, 0.6357, 0.91], ["O", 0.5059, 0.971, 0.9373], ["O", 0.8149, 0.1585, 0.8998], ["O", 0.0752, 0.5028, 0.2507], ["O", 0.5831, 0.2293, 0.9032], ["Nb", 0.5701, 0.8157, 0.3492], ["O", 0.6593, 0.2013, 0.2897], ["Nb", 0.8827, 0.8913, 0.7667], ["O", 0.3262, 0.9868, 0.7585], ["O", 0.8148, 0.3622, 0.3627], ["O", 0.821, 0.6764, 0.7964], ["O", 0.3816, 0.7897, 0.6026], ["O", 0.2527, 0.3724, 0.3334], ["Nb", 0.6025, 0.3633, 0.983], ["Nb", 0.9956, 0.6773, 0.8531], ["O", 0.2155, 0.6894, 0.2227], ["O", 0.6835, 0.7449, 0.2727], ["Nb", 0.7822, 0.2941, 0.2356], ["Nb", 0.2023, 0.5361, 0.7714], ["O", 0.171, 0.1497, 0.3899], ["Nb", 0.3819, 0.6292, 0.5223], ["O", 0.375, 0.7804, 0.8382], ["O", 0.2319, 0.9221, 0.2986], ["Nb", 0.9845, 0.4162, 0.6688], ["O", 0.1283, 0.4433, 0.0422], ["O", 0.6861, 0.0845, 0.4821], ["Nb", 0.8329, 0.8949, 0.0377], ["O", 0.9267, 0.7811, 0.3796], ["O", 0.986, 0.4213, 0.5117], ["O", 0.2974, 0.4976, 0.8883], ["O", 0.3132, 0.5069, 0.1574], ["O", 0.7626, 0.9082, 0.8666], ["Nb", 0.5705, 0.1217, 0.3929], ["Nb", 0.3617, 0.947, 0.6074], ["O", 0.2816, 0.056, 0.95], ["O", 0.8954, 0.1892, 0.2044], ["In", 0.6626, 0.0617, 0.904], ["O", 0.838, 0.462, 0.6534], ["Nb", 0.2767, 0.2287, 0.2763], ["Nb", 0.9596, 0.1699, 0.8581], ["O", 0.1469, 0.6644, 0.8711], ["In", 0.5375, 0.2124, 0.7148], ["Nb", 0.8445, 0.5064, 0.4853], ["Nb", 0.2639, 0.1612, 0.8303], ["O", 0.9395, 0.5705, 0.959], ["O", 0.0231, 0.2015, 0.9972], ["O", 0.6828, 0.4857, 0.4997], ["O", 0.7011, 0.4781, 0.9322], ["Nb", 0.9916, 0.5059, 0.1058], ["O", 0.2852, 0.5993, 0.661], ["O", 0.4404, 0.8034, 0.2332], ["Nb", 0.4938, 0.7318, 0.7449], ["O", 0.0245, 0.0113, 0.2708], ["O", 0.5646, 0.3848, 0.7096], ["O", 0.3242, 0.2899, 0.1375], ["O", 0.4068, 0.1708, 0.3335], ["In", 0.6597, 0.9632, 0.6036], ["O", 0.4278, 0.4756, 0.5002], ["O", 0.0277, 0.5592, 0.7357], ["O", 0.1627, 0.1523, 0.1731], ["O", 0.7241, 0.9986, 0.0559], ["O", 0.8208, 0.8916, 0.6262], ["O", 0.6434, 0.0831, 0.7311], ["O", 0.9959, 0.7829, 0.7099], ["O", 0.2634, 0.284, 0.9264], ["O", 0.7581, 0.7328, 0.0247], ["O", 0.9493, 0.8148, 0.9189], ["O", 0.4713, 0.7009, 0.4173], ["O", 0.5513, 0.2645, 0.5112], ["O", 0.5544, 0.9784, 0.3253]]}, "structure_after_r2scan": {"lattice_angstrom": [[11.801, -0.206, 0.028], [-0.206, 11.935, -0.221], [0.028, -0.221, 11.83]], "sites_fractional": [["O", 0.9719, 0.9908, 0.056], ["Nb", 0.3606, 0.9215, 0.9136], ["Nb", 0.2711, 0.814, 0.1993], ["O", 0.6359, 0.8368, 0.4742], ["Nb", 0.113, 0.0115, 0.3948], ["O", 0.916, 0.6375, 0.5361], ["O", 0.1188, 0.1561, 0.7741], ["Nb", 0.2929, 0.4022, 0.0299], ["O", 0.5809, 0.8428, 0.7093], ["O", 0.1629, 0.4103, 0.7063], ["Nb", 0.2143, 0.5235, 0.2823], ["O", 0.5806, 0.6603, 0.8532], ["O", 0.8469, 0.8612, 0.1913], ["O", 0.6605, 0.3365, 0.1165], ["O", 0.1315, 0.7501, 0.5171], ["Nb", 0.5544, 0.4168, 0.5736], ["O", 0.0265, 0.9531, 0.5115], ["O", 0.933, 0.646, 0.1679], ["Nb", 0.8392, 0.7173, 0.2743], ["O", 0.9503, 0.3018, 0.7641], ["O", 0.3053, 0.8515, 0.049], ["Nb", 0.9947, 0.7873, 0.5396], ["O", 0.2616, 0.5976, 0.4185], ["O", 0.8023, 0.5922, 0.359], ["O", 0.5273, 0.6015, 0.625], ["O", 0.4637, 0.4193, 0.0016], ["O", 0.2542, 0.966, 0.4969], ["O", 0.4839, 0.0247, 0.5543], ["O", 0.8778, 0.4055, 0.1222], ["O", 0.9464, 0.0276, 0.7911], ["Nb", 0.0156, 0.1142, 0.1444], ["O", 0.3702, 0.1971, 0.7199], ["Nb", 0.7262, 0.6339, 0.9031], ["O", 0.501, 0.9772, 0.9332], ["O", 0.8143, 0.1679, 0.9075], ["O", 0.0596, 0.4985, 0.2573], ["O", 0.5805, 0.2245, 0.9001], ["Nb", 0.5638, 0.8143, 0.3428], ["O", 0.66, 0.2095, 0.2969], ["Nb", 0.8808, 0.8875, 0.771], ["O", 0.3176, 0.9788, 0.7496], ["O", 0.8277, 0.3779, 0.3526], ["O", 0.8263, 0.6791, 0.7949], ["O", 0.3973, 0.7831, 0.5842], ["O", 0.243, 0.3746, 0.3348], ["Nb", 0.602, 0.3625, 0.9761], ["Nb", 0.0043, 0.6846, 0.8547], ["O", 0.1957, 0.6795, 0.2095], ["O", 0.6716, 0.7481, 0.2548], ["Nb", 0.7781, 0.3006, 0.2286], ["Nb", 0.2141, 0.5474, 0.7739], ["O", 0.1791, 0.1545, 0.4018], ["Nb", 0.3935, 0.6164, 0.5094], ["O", 0.3781, 0.7821, 0.8266], ["O", 0.185, 0.9173, 0.2795], ["Nb", 0.9947, 0.4183, 0.6678], ["O", 0.1306, 0.4425, 0.0479], ["O", 0.6902, 0.0882, 0.4854], ["Nb", 0.83, 0.8929, 0.0446], ["O", 0.9283, 0.7857, 0.383], ["O", 0.991, 0.4149, 0.5097], ["O", 0.2955, 0.503, 0.8945], ["O", 0.3181, 0.5067, 0.1658], ["O", 0.7581, 0.9031, 0.8703], ["Nb", 0.5727, 0.1233, 0.3979], ["Nb", 0.3597, 0.9377, 0.5973], ["O", 0.2703, 0.0486, 0.9436], ["O", 0.8838, 0.1956, 0.1912], ["In", 0.665, 0.0605, 0.9064], ["O", 0.8469, 0.4687, 0.6528], ["Nb", 0.279, 0.2295, 0.2828], ["Nb", 0.9602, 0.1785, 0.8609], ["O", 0.1581, 0.6809, 0.8731], ["In", 0.5419, 0.2033, 0.7071], ["Nb", 0.8488, 0.5006, 0.4861], ["Nb", 0.2617, 0.1534, 0.8237], ["O", 0.9511, 0.5763, 0.958], ["O", 0.0274, 0.2046, 0.0014], ["O", 0.6865, 0.4681, 0.5075], ["O", 0.7077, 0.4768, 0.9294], ["Nb", 0.9912, 0.5066, 0.1047], ["O", 0.3139, 0.6067, 0.671], ["O", 0.4062, 0.8124, 0.2703], ["Nb", 0.4948, 0.7221, 0.7336], ["O", 0.999, 0.0433, 0.2908], ["O", 0.5611, 0.3838, 0.7242], ["O", 0.3237, 0.2923, 0.1409], ["O", 0.4117, 0.1764, 0.3358], ["In", 0.6662, 0.9601, 0.6002], ["O", 0.4204, 0.4599, 0.4974], ["O", 0.0397, 0.5665, 0.7347], ["O", 0.1671, 0.145, 0.1804], ["O", 0.7258, 0.0002, 0.0611], ["O", 0.8242, 0.8832, 0.6265], ["O", 0.6503, 0.0792, 0.7314], ["O", 0.0043, 0.7897, 0.7141], ["O", 0.2679, 0.2805, 0.9239], ["O", 0.7526, 0.732, 0.0228], ["O", 0.9498, 0.8194, 0.9245], ["O", 0.489, 0.6733, 0.4026], ["O", 0.5485, 0.2612, 0.5266], ["O", 0.5549, 0.98, 0.3259]]}, "run_times": ["r²SCAN and HSE06 on the channel's crystal in our DFT code (8 atoms): 8 s on 16 vCPUs (Intel Xeon).", "melt and quench of the insulator on the channel with PET-MAD, 10 runs (275 atoms): 1,117 to 1,747 s each on 16 vCPUs (AMD EPYC, Intel Xeon).", "r²SCAN relaxation of the stack in our DFT code, 10 runs (371 atoms): 229 to 821 s each on 16 vCPUs (AMD EPYC, Intel Xeon).", "melt, quench and vibrations of the glass with PET-MAD, on its energy's gradient, 6 runs (102 atoms): 1,635 to 1,977 s each on 4 vCPUs (Intel Xeon).", "r²SCAN relaxation of the glass in our DFT code, 6 runs (102 atoms): 165 to 1,080 s each on 16 vCPUs (AMD EPYC, Intel Xeon).", "levels of the glass in our DFT code, once with HSE06 and twice with dielectric-dependent PBE0, 6 runs (102 atoms): 280 to 398 s each on 16 vCPUs (AMD EPYC)."]}